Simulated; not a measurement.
{"formula": "Zn3Ga3Al2", "space_group": "P-1", "property": "orbital make-up of the electronic states", "method": {"name": "r²SCAN, with Löwdin's projections of the states", "program": "our DFT code", "known_error": "In our tests on 61 crystals, our DFT code and VASP agreed within 0.05 eV on a centre and 1 point on a share nine times in ten, but another choice of orbitals often changes a share by 10 to 60% of itself, and typically moves a centre by 0.1 eV, or by 0.3 for an early metal's d and 0.7 for a metal's p."}, "notes": ["Our DFT code projects the states on free atoms' orbitals, made orthogonal by Löwdin's method, and our own script averages over energy, so counts and shares are approximate.", "A shell's centre is the mean energy of the middle 80% of its filled states, over all its element's atoms, and its marks are the means around their 10% and 90% points. Its count includes its share of the bonds, so a formally empty shell has one too.", "In our tests against measurement (in arXiv:1505.05245 and arXiv:2007.11150), r²SCAN put the d states of Zn and Cd 1.6 to 3.2 eV too high.", "Energies are from the Fermi level, and states are counted down to −17 eV. A shell may have gaps between its marks, so its centre is a mean and needn't be a level. Weight in a distant band can pull a mark far out, and the centre too.", "Densities of states are of both spins, and are converged to about 5%, except beside narrow peaks and in dips. Those at the Fermi level are averaged over about 0.1 eV, so beside a steep edge they take in its tail.", "The rest of the states lies in shells that aren't named, such as most elements' outer s, or in no orbital, as between the atoms. Most metals' empty p shells aren't projected on, so their neighbours' counts and shares take in part of that weight."], "structure": {"cell": {"a": 4.105, "b": 3.974, "c": 8.102, "alpha": 81.5, "beta": 85.4, "gamma": 93.59}, "sites": [["Zn", "1a", 0, 0, 0], ["Zn", "2i", 0.1838, 0.6642, 0.7401], ["Ga", "1e", 0.5, 0.5, 0], ["Ga", "2i", 0.3107, 0.8486, 0.2586], ["Al", "2i", 0.2474, 0.2544, 0.501]], "relaxed_in": "r²SCAN", "starting_structure": "a calculated one from the Alexandria database"}, "values": {"filled_shells": {"Zn 3d": {"electrons_per_atom": 9.9, "centre_eV": -7.9, "lower_mark_eV": -8.3, "upper_mark_eV": -7.5}, "Ga 4s": {"electrons_per_atom": 1.3, "centre_eV": -6.13, "lower_mark_eV": -10.2, "upper_mark_eV": -1.4}, "Ga 4p": {"electrons_per_atom": 2.5, "centre_eV": -4.08, "lower_mark_eV": -8.8, "upper_mark_eV": -0.8}, "Al 3p": {"electrons_per_atom": 2.3, "centre_eV": -4.87, "lower_mark_eV": -9.5, "upper_mark_eV": -1.0}}, "states_at_the_fermi_level_per_eV_per_atom": 0.32, "mean_states_per_eV_per_atom_in_ranges_from_the_fermi_level": {"−1.5 to 0 eV": 0.3, "−0.3 to 0 eV": 0.31, "0 to 0.3 eV": 0.34, "0 to 1.5 eV": 0.34}, "shares_at_the_fermi_level_percent": {"Ga 4p": 37, "Al 3p": 17, "Ga 4s": 13, "Zn 3d": 1, "the rest": 33}, "states_at_the_fermi_level_per_eV_per_atom_of_its_element": {"Zn 3d": 0.013, "Ga 4s": 0.11, "Ga 4p": 0.32, "Al 3p": 0.21}}, "ground_state": {"method": "r²SCAN", "program": "our DFT code", "energy_above_hull_meV_per_atom": 84, "magnetic_order": "none"}, "notes_on_the_results": {"notes": ["Within 1.5 eV of the Fermi level the density of states, per eV and atom and averaged over about 0.1 eV, is highest (0.36) at the upper end of that range. Within 1.5 eV of the Fermi level it is lowest (0.29) at −0.55 eV."]}, "run_times": {"this_property": ["Our DFT code, r²SCAN single point with density of states (8 atoms, 405 k-points, 2,448-point k-mesh for the density of states): 36 s on 16 vCPUs (AMD EPYC)."]}}